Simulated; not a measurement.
{"formula": "Na2Sn3F8", "space_group": "P1", "property": "Bader charges", "method": {"name": "r²SCAN, with Bader's analysis of the density", "program": "our DFT code", "known_error": "In our tests on over 100 crystals, our DFT code's and VASP's mean charges of an element differed by 0.01 e in the median, and by about 0.3 e at most, in perchlorates, where our DFT code's match a calculation with all the electrons."}, "notes": ["A Bader charge is not an oxidation state: in a salt it's usually smaller, and in an alloy it also counts how the atoms share the space.", "Our own script averages the atoms' charges, and gives any maximum of the density on a bond between two like atoms of a non-metal or metalloid to those atoms.", "The values leave out spin–orbit coupling.", "The remaining notes are on the crystal's structure and ground state.", "The gap of a halide in r²SCAN is typically 25 to 35% too narrow, by our tests."], "values": {"mean_charges_e": {"Na": 0.91, "Sn": 1.56, "F": -0.81}, "mean_basin_volumes_Å3": {"Na": 8.7, "Sn": 25.7, "F": 16.4}}, "structure": {"cell": {"a": 4.434, "b": 5.877, "c": 9.029, "alpha": 76.82, "beta": 80.81, "gamma": 86.52}, "sites": [["Na", "1a", 0, 0, 0], ["Na", "1a", 0.1915, 0.5728, 0.8044], ["Sn", "1a", 0.4407, 0.3808, 0.14], ["Sn", "1a", 0.631, 0.1359, 0.6701], ["Sn", "1a", 0.9173, 0.7377, 0.4162], ["F", "1a", 0.3775, 0.6976, 0.9917], ["F", "1a", 0.4468, 0.2236, 0.9519], ["F", "1a", 0.5101, 0.7271, 0.5638], ["F", "1a", 0.7064, 0.9121, 0.2322], ["F", "1a", 0.9078, 0.3926, 0.0517], ["F", "1a", 0.9153, 0.9011, 0.787], ["F", "1a", 0.9428, 0.0657, 0.4702], ["F", "1a", 0.9361, 0.3789, 0.6839]], "relaxed_in": "r²SCAN", "starting_structure": "a calculated one from the Alexandria database"}, "ground_state": {"method": "r²SCAN", "program": "our DFT code", "energy_above_hull_meV_per_atom": 66, "magnetic_order": "none"}, "run_times": {"this_property": ["Our DFT code, r²SCAN single point with Bader charges (13 atoms, 192 k-points): 19 s on 16 vCPUs (Intel Xeon)."]}}